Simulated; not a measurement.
{"step": "iPr-amd* → CH3CH(CH3)NC(CH3)N* + CH3CHCH3*", "abbreviations": {"iPr-amd": "N,N'-diisopropylacetamidinate, C8H17N2"}, "face": "θ-CuAl₂(101)", "about": "Part of a network of reactions for the thermal atomic layer deposition of CuAl2 on itself. The slab was cut from the crystal at rev-vdW-DF2's lattice (a = 6.044, c = 4.870 Å), and is 6.3 Å thick, with its lowest 42% of atoms held and Al and Cu outermost. In rev-vdW-DF2 its surface energy is 20% above that of the lowest face that was tried, (001), at chemical potentials midway between those of the film's equilibria with its two neighbouring solids. In rev-vdW-DF2's tests of this slab with Cl, CO and an adatom, a finer k-mesh than the energies' moved an energy of adsorption by up to 0.03 eV (2.5%), a wider cell (where the site was the same) by 0.01 eV (1.1%), and more held layers by 0.11 eV (10.4%), where the percentages are of those energies' mean size. By rev-vdW-DF2's static energies this ending would take up more Al even at the film's Al-poor limit, so a lone fragment here binds to a face that would probably be partly covered. The film is taken to be this form of the crystal, though it may grow in another, or be amorphous.", "method": "Plane-wave PAW DFT in our DFT code. rev-vdW-DF2 made the structures and vibrations, from starts that learned potentials proposed, and r²SCAN+rVV10, optB88-vdW and RPBE are single points on those structures. optB88-vdW is close kin to rev-vdW-DF2, so their agreement shows little, and RPBE has no dispersion, so it binds large fragments too weakly. A star marks what is adsorbed. Each fragment is alone in its cell on a clean face, where a film that grows is crowded and rough. Energies are electronic, with no zero-point energy unless they say so. The slab is Al64Cu32, with its lowest 40 atoms held, in a cell of 1.88 nm² by 25 Å, with a dipole correction. Its k-mesh is 2×2 shifted for structures and 2×2 shifted for energies, which are extrapolated from a Gaussian smearing of 0.2 eV. Each energy had a search for lower electronic states. rev-vdW-DF2's also tested for a magnet, and the other methods have spin only where it found one. Wavenumbers are with the slab held still, so by the reduced mass the stretch of a bond to one of its atoms is too low, by up to about half where that atom is much the lighter. Reactants and products are each at their lowest found, and apart, from runs that aren't among those timed here. Atoms count as bonded within 1.22 times the sum of their covalent radii plus 0.1 Å, and hollows of different stacking aren't told apart.", "search": "The learned potential PET-MAD began 18 scans and 40 guesses with the bonds half made, and refined the lowest, which it also tried at 24 other places. Another learned potential climbed from 32 copies of the lowest tops. DFT tried 4 of the lowest paths, and a lower one may exist. Moves between sites and conformers are taken to be faster than the step. One calculator jumped between all these structures, which is the likely cause of any warning on its trajectory's energy.", "known_errors": ["Against 15 barriers of small molecules on Ru, Rh, Ir and NiAl, derived from measurements (three are those of functionals that match molecular beams, one of them RPBE), the mean absolute error was 0.41 eV (46% of the mean size) in rev-vdW-DF2, 0.50 (55%) in r²SCAN+rVV10, 0.35 (39%) in optB88-vdW and 0.16 (18%) in RPBE. On average rev-vdW-DF2 put the 7 from the gas 0.56 eV (77%) too low, the 5 splittings on the surface 0.29 eV (31%) too low and the 3 recombinations 0.28 eV (22%) too high. In rev-vdW-DF2, 29 differences between them of over 0.2 eV (0.87 on average) were 58% off, and 86% had the right sign. So rev-vdW-DF2 missed our pass mark (0.2 eV and 25%, with differences under 50% off and 85% right in sign). RPBE met it. Trends between faces are barely tested. No measured case had a halogen, a precursor or a large ligand, or was on Mo or a silicide.", "A random 162 steps were searched again on PET-MAD alone, about three times as hard and from another seed. In rev-vdW-DF2 its top was over 0.1 eV lower (about 14% of a typical barrier) in 24, and that much higher in 11. Only 10 of the lower ones were converged saddles that lead to the products, and those were at most 0.5 eV lower.", "As a test of the program alone, VASP made r²SCAN+rVV10 single points on the same structures for 1099 steps of smaller fragments without spin. Its barriers differed from our DFT code's by a mean 0.004 eV (0.6% of their mean size), and by at most 0.03."], "outcome": "The top is a saddle that was converged on DFT's forces, with a negative curvature along its mode. DFT relaxations from its two sides gave the structures before and after it. Those could stop at 0.05 eV/Å, so either may be a shelf and no true minimum.", "top_above_the_reactants_eV": {"rev-vdW-DF2": 1.65, "r²SCAN+rVV10": 1.75, "optB88-vdW": 1.52, "RPBE": 1.5, "range": "0.25 eV, 16% of their mean size (0.23 eV without RPBE)"}, "reaction_energy_eV": {"rev-vdW-DF2": -0.43, "r²SCAN+rVV10": -0.65, "optB88-vdW": -0.5, "RPBE": -0.63, "range": "0.22 eV, 40% of their mean size (0.22 eV without RPBE)", "signs": "agree"}, "rates": {"about": "By transition-state theory, at kT/h over the highest in free energy of the top and the two sides, with no tunnelling, diffusion or count of equivalent paths. Where two fragments meet, a constant is per site, and is to be multiplied by both coverages. The adsorbate's atoms vibrate harmonically on a rigid slab, with imaginary modes and those under 50 cm⁻¹ raised to that, which understates the entropy of what is loosely bound.", "°C": [200, 300, 400], "forward": {"rev-vdW-DF2_zero_point_change_to_the_top_eV": -0.15, "rev-vdW-DF2_prefactor_over_the_top_at_300_°C_per_s": "2.6e+13", "log10_rate_constant_per_s": {"rev-vdW-DF2": [-2.8, 0.2, 2.2], "r²SCAN+rVV10": [-3.8, -0.7, 1.5], "optB88-vdW": [-1.4, 1.3, 3.2], "RPBE": [-1.1, 1.5, 3.4], "range": [2.7, 2.2, 1.9], "range_without_RPBE": [2.4, 2.0, 1.7]}}, "backward": {"rev-vdW-DF2_zero_point_change_to_the_top_eV": -0.05, "rev-vdW-DF2_prefactor_over_the_top_at_300_°C_per_s": "4.5e+12", "log10_rate_constant_per_s": {"rev-vdW-DF2": [-9.1, -5.2, -2.5], "r²SCAN+rVV10": [-12.5, -8.1, -4.9], "optB88-vdW": [-8.4, -4.7, -2.1], "RPBE": [-9.6, -5.7, -2.9], "range": [4.1, 3.4, 2.8], "range_without_RPBE": [4.1, 3.4, 2.8]}}}, "in_rev-vdW-DF2": {"apart": {"iPr-amd*": "C to 1 Al; N to 1 Al and 1 Cu; N to 1 Al", "CH3CHCH3*": "C to 1 Al", "CH3CH(CH3)NC(CH3)N*": "C to 1 Al; N to 2 Al and 1 Cu; N to 1 Al"}, "along_the_path": {"before": {"eV_against_the_top_on_the_structures_mesh": -1.37, "parting_N17–C18_Å": 1.51, "bonded": "C to 1 Al; N to 1 Al; N to 2 Al"}, "top": {"eV_against_the_top_on_the_structures_mesh": 0.0, "parting_N17–C18_Å": 2.51, "bonded": "C to 1 Al; N to 1 Al; N to 2 Al"}, "after": {"eV_against_the_top_on_the_structures_mesh": -1.83, "parting_N17–C18_Å": 4.38, "bonded": "C to 1 Al (×2); N to 1 Al; N to 2 Al and 1 Cu"}}, "at_the_top": {"bonds_to_the_slab_Å": {"C5–Al(s)": [2.41], "N6–Al(s)": [1.98], "N17–Al(s)": [1.91, 2.01]}, "own_bonds_Å": {"C1–C5": 1.5, "C5–N6": 1.33, "N6–C7": 1.46, "C7–C9": 1.53, "C7–C13": 1.53, "C5–N17": 1.36, "C18–C20": 1.47, "C18–C24": 1.48}, "bader_charge_e": -1.37, "bader_charges_e": {"C1": 0.01, "C5": 0.96, "N6": -1.35, "C7": 0.36, "C9": 0.03, "C13": 0.01, "N17": -1.61, "C18": -0.0, "C20": 0.01, "C24": 0.02}, "work_function_eV": {"clean": 4.58, "with_it": 3.75}, "moment_of_the_cell_μB": 0.46, "largest_move_of_a_slab_atom_Å": 0.56, "wavenumbers_cm-1": "205i 50 59 60 66 78 94 106 138 144 150 153 173 189 213 226 245 262 279 292 370 390 400 444 540 574 665 668 778 857 862 871 903 906 926 979 996 1000 1042 1109 1130 1140 1146 1171 1298 1308 1321 1331 1340 1340 1343 1348 1365 1398 1414 1416 1419 1423 1427 1433 1438 1447 1456 1478 2851 2859 2867 2923 2934 2937 2940 2954 2988 2995 3002 3005 3011 3017 3019 3039 3056", "structure_Å": "C1 0.00 0.00 3.16; H2 -0.24 0.41 4.15; H3 1.05 -0.31 3.14; H4 -0.62 -0.89 3.01; C5 -0.27 1.01 2.08; N6 -1.39 1.68 1.88; C7 -2.63 1.70 2.67; H8 -3.38 2.12 1.97; C9 -2.53 2.67 3.85; H10 -2.22 3.67 3.50; H11 -1.79 2.32 4.59; H12 -3.50 2.76 4.35; C13 -3.14 0.32 3.10; H14 -3.09 -0.40 2.27; H15 -4.20 0.41 3.39; H16 -2.59 -0.09 3.96; N17 0.67 1.31 1.13; C18 2.01 2.77 2.67; H19 2.31 3.01 1.64; C20 1.06 3.68 3.33; H21 0.61 3.23 4.23; H22 0.27 4.03 2.65; H23 1.59 4.60 3.67; C24 2.91 1.87 3.42; H25 3.78 2.44 3.80; H26 2.42 1.44 4.31; H27 3.32 1.08 2.78; Al(s) -0.69 2.46 0.21; Al(s) 1.65 0.40 -0.22"}}, "notes": ["Whatever has over nine atoms other than H is in a wider cell than the rest. Each energy is taken against its own cell's clean slab."], "run_times": ["a search for a fragment's poses with the learned potential PET-MAD (123 atoms): 1,409 s on 16 vCPUs (Intel Xeon).", "a search for a step's saddles with the learned potential PET-MAD (123 atoms): 3,349 s on 16 vCPUs (Intel Xeon).", "rev-vdW-DF2 search for a saddle and its ends in our DFT code, with the learned potential PET-MAD choosing the steps, 3 runs (123 atoms): 1,128 to 1,533 s each on 16 vCPUs (AMD EPYC).", "rev-vdW-DF2 relaxation of a slab in our DFT code (96 atoms): 142 s on 16 vCPUs (Intel Xeon).", "rev-vdW-DF2 single point on a slab in our DFT code, with a search for lower electronic states, 4 runs (96 to 123 atoms): 40 to 379 s each on 16 vCPUs (Intel Xeon).", "r²SCAN+rVV10 single point on a slab in our DFT code, with a search for lower electronic states, 3 runs (96 to 123 atoms): 136 to 900 s each on 16 vCPUs (Intel Xeon).", "optB88-vdW single point on a slab in our DFT code, with a search for lower electronic states, 3 runs (96 to 123 atoms): 31 to 784 s each on 16 vCPUs (AMD EPYC, Intel Xeon).", "RPBE single point on a slab in our DFT code, with a search for lower electronic states, 3 runs (96 to 123 atoms): 27 to 184 s each on 16 vCPUs (AMD EPYC, Intel Xeon).", "searches for saddles and their ends with a learned potential, and not DFT (123 atoms): 29 s on one shared H100.", "rev-vdW-DF2 force constants of an adsorbate by finite differences in our DFT code, 10 runs (123 atoms): 722 to 2,297 s each on 16 vCPUs (AMD EPYC, Intel Xeon)."]}